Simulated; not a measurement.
{"formula": "Y8P3NS4", "space_group": "R-3m", "property": "orbital make-up of the electronic states", "method": {"name": "r²SCAN, with Löwdin's projections of the states", "program": "our DFT code", "known_error": "In our tests on 61 crystals, our DFT code and VASP agreed within 0.05 eV on a centre and 1 point on a share nine times in ten, but another choice of orbitals often changes a share by 10 to 60% of itself, and typically moves a centre by 0.1 eV, or by 0.3 for an early metal's d and 0.7 for a metal's p."}, "notes": ["Our DFT code projects the states on free atoms' orbitals, made orthogonal by Löwdin's method, and our own script averages over energy, so counts and shares are approximate.", "A shell's centre is the mean energy of the middle 80% of its filled states, over all its element's atoms, and its marks are the means around their 10% and 90% points. Its count includes its share of the bonds, so a formally empty shell has one too.", "What a shell has below the lowest energy that is counted, as in the 2s bands of N, O and F, is left out, so its count can be short.", "Energies are from the Fermi level, and states are counted down to −12 eV. A shell may have gaps between its marks, so its centre is a mean and needn't be a level. Weight in a distant band can pull a mark far out, and the centre too.", "Densities of states are of both spins, and are converged to about 5%, except beside narrow peaks and in dips. Those at the Fermi level are averaged over about 0.1 eV, so beside a steep edge they take in its tail.", "The rest of the states lies in shells that aren't named, such as most elements' outer s, or in no orbital, as between the atoms. Most metals' empty p shells aren't projected on, so their neighbours' counts and shares take in part of that weight.", "The d shell of Y is wide enough to take in part of the neighbours' states, so its weight in the filled states and at the Fermi level can be too high."], "structure": {"cell": {"a": 7.786, "c": 19.241}, "sites": [["Y", "6c", 0, 0, 0.2475], ["Y", "18h", 0.1569, 0.8431, 0.576], ["P", "9d", 0.5, 0, 0.5], ["N", "3b", 0, 0, 0.5], ["S", "3a", 0, 0, 0], ["S", "9e", 0.5, 0, 0]], "relaxed_in": "r²SCAN", "starting_structure": "a calculated one from the Alexandria database"}, "values": {"filled_shells": {"Y 4d": {"electrons_per_atom": 1.9, "centre_eV": -3.6, "lower_mark_eV": -7.4, "upper_mark_eV": -0.5}, "P 3p": {"electrons_per_atom": 3.9, "centre_eV": -3.4, "lower_mark_eV": -4.7, "upper_mark_eV": -2.6}, "N 2p": {"electrons_per_atom": 4.2, "centre_eV": -3.62, "lower_mark_eV": -4.3, "upper_mark_eV": -3.1}, "S 3p": {"electrons_per_atom": 4.7, "centre_eV": -5.06, "lower_mark_eV": -6.1, "upper_mark_eV": -3.5}}, "states_at_the_fermi_level_per_eV_per_atom": 0.27, "mean_states_per_eV_per_atom_in_ranges_from_the_fermi_level": {"−1.5 to 0 eV": 0.16, "−0.3 to 0 eV": 0.29, "0 to 0.3 eV": 0.31, "0 to 1.5 eV": 0.44}, "shares_at_the_fermi_level_percent": {"Y 4d": 83, "S 3p": 6, "P 3p": 4, "N 2p": 1, "the rest": 6}, "states_at_the_fermi_level_per_eV_per_atom_of_its_element": {"Y 4d": 0.45, "P 3p": 0.065, "N 2p": 0.049, "S 3p": 0.063}}, "ground_state": {"method": "r²SCAN", "program": "our DFT code", "energy_above_hull_meV_per_atom": 54, "magnetic_order": "none"}, "notes_on_the_results": {"notes": ["Within 1.5 eV of the Fermi level the density of states, per eV and atom and averaged over about 0.1 eV, is highest (0.72) at the upper end of that range. Within 1.5 eV of the Fermi level it is lowest (0.034) at the lower end of that range."]}, "run_times": {"this_property": ["Our DFT code, r²SCAN single point with density of states (16 atoms, 6×6×6 k-mesh, 11×11×11 k-mesh for the density of states): 27 s on 16 vCPUs (AMD EPYC)."]}}